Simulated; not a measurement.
{"formula": "CuB2O4", "space_group": "I-42d", "property": "relaxed structure and ground state", "method": {"name": "r²SCAN+D3", "program": "dft", "in_general": "The crystal is relaxed with density functional theory in a plane-wave PAW code, using r²SCAN+D3, with spin. That is r²SCAN, a meta-GGA functional, with the D3(BJ) correction for dispersion forces. DFT starts from a learned potential's guess (PET-MAD or PET-OMat) where that lies near the starting structure, and from the starting structure too where the guess goes far. A few collinear magnetic orders are tried wherever a moment survives, and the relaxation keeps the starting symmetry unless such an order lowers it. All this is at 0 K, for perfectly ordered crystals, without zero-point energy, spin–orbit coupling or a Hubbard U. D3 adds an attraction between pairs of atoms, whose strength goes by their elements and their numbers of neighbours. It is used with Becke–Johnson damping and without its three-body term. D4 has one, but its pair terms differ too, since they depend on charges and have other fitted numbers. In the binding between layers, chains or molecules, that difference outweighed the triples in about half of 38 crystals that we compared. For some elements the pairs' strength can change abruptly with the number of neighbours, which put steps of up to 75 meV per atom in the energies of their measured crystals as we scaled the cells. Such steps turned up with Cr, Mn, Fe, Co, Ni, Ge, Mo, Tc, Ru, Pd, In, Sn, W, Re, Tl and Pb, though seldom with some of them."}, "structure": {"cell": {"a": 11.459, "c": 5.61}, "sites": [["Cu", "4a", 0, 0, 0], ["Cu", "8d", 0.4181, 0.25, 0.125], ["B", "8d", 0.9993, 0.25, 0.125], ["B", "16e", 0.1477, 0.6849, 0.4474], ["O", "8d", 0.2528, 0.25, 0.125], ["O", "8d", 0.5835, 0.25, 0.125], ["O", "16e", 0.0699, 0.6585, 0.2443], ["O", "16e", 0.0737, 0.1878, 0.2983]], "relaxed_in": "r²SCAN+D3", "starting_structure": "a measured one from the Crystallography Open Database", "before_relaxation": {"space_group": "I-42d", "cell": {"a": 11.484, "c": 5.62}, "sites": [["Cu", "4a", 0, 0, 0], ["Cu", "8d", 0.4185, 0.25, 0.125], ["B", "8d", 0.9989, 0.25, 0.125], ["B", "16e", 0.1484, 0.6838, 0.4492], ["O", "8d", 0.2528, 0.25, 0.125], ["O", "8d", 0.5827, 0.25, 0.125], ["O", "16e", 0.0708, 0.659, 0.2481], ["O", "16e", 0.0745, 0.189, 0.2956]]}}, "values": {"volume_Å3_per_atom": 8.77, "density_g_per_cm3": 4.04, "formation_energy_eV_per_atom": -2.096, "band_gap_eV": 1.44, "least_direct_gap_eV": 1.45, "magnetic_order": "ferrimagnetic", "net_spin_moment_μB_per_formula_unit": 0.67, "largest_atomic_spin_moment_μB": 0.7}, "measured": ["Measured at an unlisted temperature: a = 11.484 Å and c = 5.620 Å (Martinez-Ripoll et al., Acta Crystallographica B, 1971; COD 9013890). The relaxed volume is 0.6% smaller. In the measured cell, the relaxed fractional coordinates put every atom within 0.03 Å of its measured place."], "notes_on_the_results": {"notes": ["Relaxed CuB₂O₄: space group I-42d, 42 atoms in the primitive cell, 8.77 Å³ per atom, 4.04 g/cm³", "Neighbours: Cu1 has 4 O at 1.99 Å [CuO₄ square]. Cu2 has 4 O (2 at 1.90 and 2 at 1.97 Å) [CuO₄ square]. B1 and B2 have 4 O at 1.45 to 1.48 Å. O1, O2, O3 and O4 have 2 B at 1.45 to 1.48 Å (113 to 122° apart) and 1 Cu at 1.90 to 1.99 Å. The shortest Cu–Cu distance is 3.68 Å.", "Formation energy: −2.096 eV per atom, from fcc Cu (space group Fm-3m), α-rhombohedral B (space group R-3m) and O₂ molecules.", "Magnetism: undecided, since the lowest states are too close to rank with confidence. One has opposed spins and no net moment, and the results here are for another, which is ferrimagnetic, with a net moment of 0.67 μB per formula unit (μ₀M = 0.127 T). Spins are opposed in half of the Cu1–Cu2 pairs at 3.68 Å and in none of the Cu2–Cu2 pairs at 4.49 Å. The moments within atomic spheres, whose radii are about 0.4 of each atom's shortest bond and so grow with it, are Cu1 ±0.69, Cu2 0.70, O1 0.06, O2 0.05, O3 ±0.06, O4 0.07 μB.", "This is the lowest state found from 16 collinear starts. On the structure relaxed from parallel spins, rougher runs with fewer k-points give the states these energies in meV per Cu, by the share of pairs that are opposed: this order (half of Cu1–Cu2 at 3.68 Å, none of Cu2–Cu2 at 4.49 Å and none at 4.77 Å), −3.9; half of Cu1–Cu2 at 3.68 Å, all of Cu2–Cu2 at 4.49 Å and none at 4.77 Å, −3.9; half of Cu1–Cu2 at 3.68 Å, half of Cu2–Cu2 at 4.49 Å and half at 4.77 Å, −3.7; parallel, 0; all of Cu1–Cu2 at 3.68 Å, none of Cu2–Cu2 at 4.49 Å and none at 4.77 Å, +1.4. With the full k-points, and relaxed only where that promised a gain, this state lies 3.9 meV per Cu below parallel spins. This order promised next to none, so its structure is the one to which the parallel start relaxed. The gap depends on the order: in r²SCAN+D3 and on the same k-points, the other state, with opposed spins and no net moment, has a gap that is 0.13 eV wider. The list leaves out further states, from −3.6 up.", "Band gap (r²SCAN+D3): 1.44 eV, indirect, from a point near k = (1, 0, 0.21) to the zone-boundary point k = (0.5, 0.5, 0). Both edges belong to the majority spin. The least direct gap within one spin is 1.45 eV, at a point near k = (1, 0, 0.2). Here k is in the reciprocal axes of the conventional cell."]}, "run_times": {"this_calculation": ["The learned potential PET-MAD, first guess at the structure, which DFT may not use (42 atoms): 10 s on 4 vCPUs (AMD EPYC).", "r²SCAN+D3 single point, 6 runs (42 atoms, 24 k-points): from 11 s (light settings) to 25 s (spin-polarised, light settings) on 4 vCPUs, summing to 1.9 min.", "r²SCAN+D3 single point, 14 runs (spin-polarised): from 9 s (42 atoms, 24 k-points, light settings) to 73 s (84 atoms, 12 k-points, light settings) on 16 vCPUs, summing to 5.9 min.", "r²SCAN+D3 relaxation (42 atoms, 45 k-points, spin-polarised, 5 steps): 15 s on 16 vCPUs (AMD EPYC).", "r²SCAN+D3 single point with band energies, 2 runs (42 atoms, 160 k-points, spin-polarised): 31 s (bands at 12 k-points) and 42 s (bands at 37 k-points) on 16 vCPUs (AMD EPYC).", "s-dftd3, D3 dispersion energies at several volumes (42 atoms): 2 s on 4 vCPUs (AMD EPYC).", "Together these used 2.1 vCPU-hours."]}}